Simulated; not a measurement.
{"formula": "Sr2LaMoO6", "space_group": "C2/m", "property": "Bader charges", "method": {"name": "r²SCAN+U (U = 2.7 eV on Mo), with Bader's analysis of the density", "program": "our DFT code", "known_error": "In our tests on over 100 crystals, our DFT code's and VASP's mean charges of an element differed by 0.01 e in the median, and by about 0.3 e at most, in perchlorates, where our DFT code's match a calculation with all the electrons."}, "notes": ["Sites are numbered by element in the order of the structure's list, and are given only where an element's atoms differ by 0.05 e or more.", "A Bader charge is not an oxidation state: in a salt it's usually smaller, and in an alloy it also counts how the atoms share the space.", "Our own script averages the atoms' charges, and gives any maximum of the density on a bond between two like atoms of a non-metal or metalloid to those atoms.", "The remaining notes are on the crystal's structure and ground state.", "The gap in r²SCAN+U may be too narrow, but a U on Mo or W can also open a gap in a crystal that is really a metal.", "r²SCAN+U can choose the wrong magnetic order, or give one to a crystal that really has none.", "A U can give moments to a compound with one d electron that really has none, as it does the metal SrVO₃, and VO₂, whose ions really pair."], "values": {"mean_charges_e": {"Sr": 1.62, "La": 2.08, "Mo": 2.67, "O": -1.33}, "charges_of_unlike_sites_e": {"O1": -1.3, "O2": -1.35}, "mean_basin_volumes_Å3": {"Sr": 17.4, "La": 18.1, "Mo": 9.3, "O": 14.7}}, "structure": {"cell": {"a": 10.136, "b": 5.989, "c": 6.01, "beta": 124.53}, "sites": [["Sr", "4i", 0.2452, 0, 0.7202], ["La", "2a", 0, 0, 0], ["Mo", "2d", 0, 0.5, 0.5], ["O", "4i", 0.285, 0, 0.1799], ["O", "8j", 0.0621, 0.2646, 0.3349]], "relaxed_in": "r²SCAN+U (U = 2.7 eV on Mo)", "starting_structure": "a calculated one from the Alexandria database"}, "ground_state": {"method": "r²SCAN+U", "program": "our DFT code", "energy_above_hull_meV_per_atom": 56, "magnetic_order": "antiferromagnetic"}, "notes_on_the_results": {"notes": ["The remaining notes are on the crystal's structure and ground state.", "Another structure of this formula, one built by analogy with a form of Sr₂GdMoO₆, in space group P2_1/c, lies 9 meV per atom below the crystal."]}, "run_times": {"this_property": ["Our DFT code, r²SCAN+U single point with Bader charges (20 atoms, 150 k-points, spin-polarised): 93 s on 16 vCPUs (AMD EPYC)."]}}